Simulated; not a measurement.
{"formula": "Ni5PdTe12", "space_group": "C2/m", "property": "plasma frequency and Fermi velocity", "method": {"name": "r²SCAN+rVV10", "program": "The DFT code and BoltzTraP2 26.3.1", "known_error": "In our tests on 28 metals, its plasma frequencies missed the measured ones by 13% in the median and were mostly too high, most of all in the magnets Fe and FeSn, at 1.7 and 2.6 times the measured."}, "notes": ["BoltzTraP2 interpolated the bands from 8438 irreducible k-points. The sums over the Fermi surface are at 300 K, without spin–orbit coupling. The plasma frequency is Drude's, unscreened. All electrons are taken to have one mean free path λ, which isn't calculated. Correlations that make electrons heavier are left out."], "structure": {"cell": {"a": 6.66, "b": 11.55, "c": 11.295, "beta": 101.09}, "sites": [["Ni", "2a", 0, 0, 0], ["Ni", "4g", 0, 0.3329, 0], ["Ni", "4h", 0, 0.1669, 0.5], ["Pd", "2d", 0, 0.5, 0.5], ["Te", "4i", 0.1122, 0, 0.379], ["Te", "4i", 0.2954, 0, 0.8832], ["Te", "8j", 0.1342, 0.326, 0.3786], ["Te", "8j", 0.2054, 0.1665, 0.1187]], "relaxed_in": "r²SCAN+rVV10", "starting_structure": "a calculated one from the Alexandria database"}, "values": {"plasma_frequency_eV": 3.12, "rms_fermi_velocity_1e5_m_per_s": 4.47, "resistivity_times_mean_free_path_1e-16_ohm_m2": 24.6, "lowest_plasma_frequency_eV": 2.91, "highest_plasma_frequency_eV": 3.28, "resistivity_times_mean_free_path_along_best_axis_1e-16_ohm_m2": 22.7, "resistivity_times_mean_free_path_along_worst_axis_1e-16_ohm_m2": 27.4}, "ground_state": {"method": "r²SCAN+rVV10", "program": "dft", "energy_above_hull_meV_per_atom": 13, "magnetic_order": "none"}, "notes_on_the_results": {"notes": ["The plasma frequency is 3.28 eV along b, 3.14 at 21° from a and 2.91 along [101], with a root mean square of 3.12. On their own k-mesh, these sums have 0.44 states per eV and atom at the Fermi level.", "The resistivity times λ is 22.7 × 10⁻¹⁶ Ω m² along b, 23.9 at 17° from a and 27.4 at 17° from the normal to the ab plane, with a harmonic mean of 24.6."]}, "run_times": {"this_property": ["r²SCAN+rVV10 single point with band energies, 25 runs (18 atoms, 120 k-points): from 39 s (bands at 60 k-points) to 5.0 min (bands at 767 k-points) on 16 vCPUs, summing to 54 min.", "BoltzTraP2, band interpolation and Boltzmann transport, 5 runs (18 atoms, 10 bands): from 3 s (144 irreducible k-points) to 51 s (2,932 irreducible k-points) on 4 vCPUs (AMD EPYC), summing to 73 s.", "BoltzTraP2, band interpolation and Boltzmann transport (18 atoms, 10 bands, 8,438 irreducible k-points): 3.5 min on 32 vCPUs (AMD EPYC).", "Together these used 16 vCPU-hours."]}}